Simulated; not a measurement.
{"formula": "BaWO4", "space_group": "I4_1/a", "property": "surface energy and band edges", "of": {"face": "(1 1 0)", "termination": "O, with O at 1.00 Å beneath it as cut"}, "method": {"name": "r²SCAN on a slab, with HSE06 for the band edges that are marked so", "program": "dft", "known_error": "In our tests on ten faces, ionisation energies were on average 0.4 eV off in HSE06 and 0.8 in r²SCAN, and up to 1.1 and 1.7 too low (MgO), and seven faces' affinities 0.3 and 0.4 eV off on average, and up to 0.9 and 1.2; the surface energy is untested."}, "notes": ["The band edges are the crystal's own, and leave out the face's states in the gap.", "The cut isn't flat, but goes round some atoms.", "The cut breaks 15.8 Ba–O (2.75 to 2.79 Å) bonds per nm², for the two new faces together.", "The slab is bare and stoichiometric. A learned potential (PET-OMat) chose its cut and starting positions, from which r²SCAN relaxed it, with its middle held. A reconstruction may have been missed.", "The values leave out spin–orbit coupling.", "The remaining notes are on the crystal's structure and ground state.", "In a wide-gap oxide of Ti, V, Nb, Ta, Mo or W, the gap in r²SCAN is typically 0 to 15% below the measured edge of absorption, by our tests."], "values": {"surface_energy_J_per_m2": 0.64, "ionisation_energy_eV": 7.52, "electron_affinity_eV": 2.27, "ionisation_energy_hse06_eV": 8.29, "electron_affinity_hse06_eV": 1.95, "gap_at_face_eV": 4.67, "filled_surface_states_above_valence_top_eV": 0.58, "tensile_surface_stress_averaged_over_directions_N_per_m": 0.7, "outer_atoms_move_out_from_slab_middle_A": {"O": -0.14}}, "structure": {"origin_choice": 2, "cell": {"a": 5.643, "c": 12.684}, "sites": [["Ba", "4a", 0, 0.25, 0.125], ["W", "4b", 0, 0.25, 0.625], ["O", "16f", 0.125, 0.0196, 0.7036]], "relaxed_in": "r²SCAN", "starting_structure": "a calculated one from the Materials Project", "slab": {"atoms": 60, "thickness_A": 20.0, "surface_cell": {"a": 7.49, "b": 7.49, "gamma": 115.6}}}, "ground_state": {"method": "r²SCAN", "program": "dft", "energy_above_hull_meV_per_atom": 0, "magnetic_order": "none"}, "run_times": {"this_property": ["The learned potential PET-OMat, first guess at the structure, which DFT may not use (12 atoms): 8 s on 4 vCPUs (AMD EPYC).", "The learned potential PET-OMat, screening and relaxations of candidate slabs, 3 runs (at most 128 atoms): from 79 s (1 face) to 12 min (14 faces) on 16 vCPUs (AMD EPYC), summing to 16 min.", "r²SCAN relaxation in a fixed cell, 6 runs (9 k-points, cell with vacuum): from 9 s (24 atoms, 6 steps) to 44 s (60 atoms, 5 steps) on 16 vCPUs (AMD EPYC), summing to 1.9 min.", "r²SCAN single point, 7 runs: from 7 s (12 atoms, 4×4×4 k-mesh) to 31 s (36 atoms, 4 k-points, cell with vacuum) on 4 vCPUs (AMD EPYC), summing to 1.8 min.", "r²SCAN single point, 5 runs (cell with vacuum): from 9 s (24 atoms, 12 k-points) to 17 s (36 atoms, 16 k-points) on 16 vCPUs, summing to 67 s.", "r²SCAN single point with band energies, 3 runs (cell with vacuum): from 19 s (36 atoms, 12 k-points, bands at 29 k-points) to 58 s (60 atoms, 9 k-points, bands at 20 k-points) on 16 vCPUs (AMD EPYC), summing to 1.9 min.", "r²SCAN single point with band energies (12 atoms, 32 k-points, bands at 1 k-point): 5 s on 4 vCPUs (AMD EPYC).", "HSE06 single point with band energies (12 atoms, 32 k-points, bands at 3 k-points): 11 s on 16 vCPUs (AMD EPYC).", "HSE06 single point, 3 runs (cell with vacuum): from 2.8 min (24 atoms, 9 k-points) to 8.5 min (36 atoms, 4 k-points) on 16 vCPUs (AMD EPYC), summing to 15 min.", "Together these used 9.6 vCPU-hours.", "These runs were for 3 cuts of its faces together."]}}